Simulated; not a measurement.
{"formula": "TaGe2", "space_group": "P6_222", "property": "phonon-limited electrical resistivity", "method": {"name": "Harmonic phonons and their coupling to the electrons by linear response in r²SCAN, without spin–orbit coupling, and then the Boltzmann equation, whose result our own script scales to the converged plasma energy", "program": "dft", "known_error": "In our tests it gave 0.35 to 1.6 times the measured resistivities of 37 compounds, and typically 0.85 times."}, "notes": ["The mesh of phonons stands for a supercell 13 Å wide. The electrons' smearing of 0.4 eV, with which the phonons were calculated, can hide a weak charge-density wave. For the sums over the Fermi surface, the phonons and their coupling were interpolated onto a much denser mesh.", "The resistivity that is given without an axis is the inverse of the conductivity's mean over directions, the mean free path is a mean too, and the plasma energy a root mean square.", "In our tests on 20 superconductors, λ in r²SCAN was typically 1.5 times the value inferred from experiment."], "caution": "Some of these results are doubtful; see the notes after them.", "structure": {"cell": {"a": 4.97, "c": 6.744}, "sites": [["Ta", "3c", 0.5, 0, 0], ["Ge", "6i", 0.1636, 0.3272, 0]], "relaxed_in": "r²SCAN", "starting_structure": "a measured one from the Crystallography Open Database"}, "values": {"resistivity_300K_microohm_cm": 44, "resistivity_by_axis_300K_microohm_cm": {"a": 46, "c": 41}, "resistivity_rise_300K_percent_per_K": 0.36, "resistivity_77K_microohm_cm": 7.0, "resistivity_of_8nm_wire_along_best_of_three_axes_300K_microohm_cm": 56, "current_weighted_mean_free_path_300K_nm": 5.2, "drude_lifetime_300K_fs": 7.4, "electronic_thermal_conductivity_by_wiedemann_franz_300K_W_per_m_K": 17, "plasma_energy_eV": 3.9, "plasma_energy_by_axis_eV": {"a": 3.9, "c": 3.9}, "root_mean_square_fermi_speed_1e6_m_per_s": 0.47, "states_of_both_spins_at_fermi_level_per_eV_per_atom": 0.42, "electron_phonon_coupling_lambda": 0.61, "transport_electron_phonon_coupling": 0.59, "phonon_energy_below_which_half_of_the_transport_coupling_lies_meV": 16, "phonon_energy_below_which_half_of_the_resistivity_at_77K_lies_meV": 14}, "measured": ["Measured: resistivity 70.5 μΩ cm (298 K).", "Measured: resistivity 35 μΩ cm (CrSi2 type, 298 K)."], "ground_state": {"method": "r²SCAN", "program": "dft", "energy_above_hull_meV_per_atom": 26, "magnetic_order": "none"}, "notes_on_the_results": {"notes": ["The density of states is averaged over much less than 0.1 eV, and a mean over that range differs from it.", "In μΩ cm, the resistivity is 1207 times the transport coupling, λ_tr, over the square of the plasma energy in eV, times 0.96 for how fully 300 K excites the phonons, and times 0.98 for the rest: the current favours the states that scatter least, and the bands change within kT of the Fermi level. The rise with temperature and the value at 77 K are by Ziman's formula, which at 77 K lay 10 to 80% above the full Boltzmann equation in our tests.", "The wire is a square one along c, the best of three directions at right angles, whose walls scatter every electron diffusely. Wires in other directions may differ: in our two tests on cubic metals, they gave up to 7% more in NiAl, and about twice as much in ReO₃.", "The mean free path isn't scaled to the converged plasma energy, and its convergence with the mesh for the Fermi surface wasn't checked. With an eighth of the points on the mesh for the Fermi surface, the resistivity comes out 5% lower, and changes by up to 5% along single directions, and the wire's differs by 11%. The full mesh's density of states is within 3% of the converged one. The phonons' own mesh wasn't refined. At q = (0.5, 0, 0) and q = (0.5, 0, 0.5) in the reciprocal axes of the cell that is given, where a distortion would double the primitive cell, the phonons are merely interpolated, so an instability there could be missed.", "The Fermi level lies on a narrow peak, where the density of states is 26% above its mean over about 0.2 eV either way. The smeared phonons don't feel that peak, and scattering would wash it out, so λ may be too high. Spin–orbit coupling is left out, which may matter with Ta."]}, "run_times": {"this_property": ["r²SCAN single point, 2 runs (9 atoms): 8 s (100 k-points) and 32 s (800 k-points) on 4 vCPUs (AMD EPYC).", "r²SCAN relaxation (9 atoms, 384 k-points, 4 steps): 19 s on 4 vCPUs (AMD EPYC).", "r²SCAN DFPT electron–phonon coupling with its ground state, Boltzmann resistivity and Eliashberg equations (9 atoms, 144 k-points, 18-point q-mesh, 3,888-point fine k- and q-mesh): 40 min on 60 vCPUs (Intel Xeon).", "Together these used 40 vCPU-hours."]}}